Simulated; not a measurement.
{"formula": "BaPr2PdO5", "space_group": "P4/mbm", "property": "dielectric response", "method": {"name": "r²SCAN perturbation theory, at 0 K", "program": "our DFT code", "known_error": "In our tests against measurements, in r²SCAN, electronic permittivities over 5, in transition metals' compounds, were typically 16% too high (12 crystals), and static ones from 20 to 40 were 16% off (20, mostly measured at room temperature); in oxides with 4f in the core, three electronic ones were within 7% and four static ones under 30 were 1 to 22% off."}, "notes": ["The indices and the reflectance, at normal incidence, hold well below the gap and above the vibrations, and the polarisability is by Clausius and Mossotti's relation. A single permittivity is a mean over directions, and the single index and the reflectance follow from the mean electronic permittivity. The principal indices are listed lowest first, and the birefringence is their spread.", "Tensors have x along a and y in the plane of a and b, and a Born tensor is that of the atom at its site's listed position, with a row for each direction of the field. An element's sites are numbered in the structure's order.", "The listed frequencies are harmonic, at Γ and transverse, with each degenerate set given once. Stability away from Γ wasn't calculated.", "The remaining notes are on the crystal's structure and ground state.", "Pr is calculated as trivalent, with its 4f electrons held in the core, so their moment and levels are left out. Its PAW file is pslibrary's, regenerated with an added f projector that was set by agreement with VASP.", "Pr's filled 4f level can really lie above the anions' bands, and narrow the gap greatly.", "The gap in r²SCAN is usually too narrow, unless a real 4f level lies inside it."], "structure": {"cell": {"a": 6.822, "c": 5.936}, "sites": [["Ba", "2a", 0, 0, 0], ["Pr", "4h", 0.1724, 0.6724, 0.5], ["Pd", "2d", 0, 0.5, 0], ["O", "2b", 0, 0, 0.5], ["O", "8k", 0.3596, 0.8596, 0.2481]], "relaxed_in": "r²SCAN", "starting_structure": "a measured one from the Crystallography Open Database"}, "values": {"static_permittivity": 24.3, "electronic_permittivity": 5.22, "ionic_permittivity": 19.1, "refractive_index": 2.28, "principal_refractive_indices": [2.251, 2.251, 2.349], "birefringence": 0.098, "reflectance_below_the_gap": 0.153, "electronic_polarisability_Å3_per_formula_unit": 19.3, "static_permittivity_tensor": [[23.5, 0, 0], [0, 23.5, 0], [0, 0, 25.9]], "electronic_permittivity_tensor": [[5.07, 0, 0], [0, 5.07, 0], [0, 0, 5.52]], "born_charges_e": [{"site": "Ba", "mean": 2.84, "tensor": [[2.89, -0.08, 0], [0.08, 2.89, 0], [0, 0, 2.74]]}, {"site": "Pr", "mean": 4.29, "tensor": [[4.34, 0.55, 0], [0.55, 4.34, 0], [0, 0, 4.19]]}, {"site": "Pd", "mean": 1.1, "tensor": [[0.39, -1.11, 0], [-1.11, 0.39, 0], [0, 0, 2.5]]}, {"site": "O1", "mean": -2.73, "tensor": [[-3.03, 0.34, 0], [-0.34, -3.03, 0], [0, 0, -2.14]]}, {"site": "O2", "mean": -2.44, "tensor": [[-2.23, -0.35, 0.47], [-0.35, -2.23, 0.47], [0.64, 0.64, -2.87]]}], "infrared_active_frequencies_cm-1": [81, 81, 84, 124, 158, 188, 198, 234, 254, 324, 334, 348, 417, 577, 633], "permittivity_that_each_adds": [0.18, 4.43, 2.03, 3.48, 1.26, 0.92, 0.28, 3.2, 1.09, 0.48, 0.43, 0.45, 0.02, 0.54, 0.32], "other_optical_frequencies_cm-1": [78, 88, 115, 120, 122, 163, 168, 171, 174, 214, 229, 230, 238, 279, 333, 341, 367, 376, 569, 598, 670, 683], "highest_polar_longitudinal_frequency_cm-1": 680}, "ground_state": {"method": "r²SCAN", "program": "our DFT code", "energy_above_hull_meV_per_atom": 0, "magnetic_order_without_4f_moments": "none"}, "notes_on_the_results": {"notes": ["Of the 19.1 that the ions add to the mean permittivity, 4.43 comes from the vibration at 81 cm⁻¹ (kinetic energy 72% Ba, 13% O and 11% Pd), 3.48 from that at 124 cm⁻¹ (69% Pd, 18% Pr and 11% O) and 3.20 from that at 234 cm⁻¹ (77% O and 18% Pd). The lowest vibration that adds 0.1 or more is at 81 cm⁻¹ (94% Ba), and adds 0.18. The polar vibrations' mean frequency, weighted by what each adds and taken over inverse squares, is 117 cm⁻¹.", "The lowest optical vibration's kinetic energy is 98% Ba, and the highest one's 99% O.", "The structure's symmetry forbids piezoelectricity."]}, "run_times": {"this_property": ["Our DFT code, r²SCAN DFPT Γ-point phonons, permittivity and Born charges with their ground state (18 atoms, 48 k-points, 96-point k-mesh for the field's response in a reduced basis): 4.2 min on 16 vCPUs (AMD EPYC)."]}}